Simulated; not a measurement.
{"formula": "Hf2TiNi9", "space_group": "P4/mmm", "property": "electric field gradients and quadrupole couplings", "method": {"name": "r²SCAN", "program": "our DFT code", "known_error": "In our tests on 74 crystals, 83 quadrupole couplings of various elements lay typically 10% from the measured ones, and within 25% four times in five, though small ones can be far off."}, "notes": ["The gradients are for atoms at rest. Vzz is the tensor's principal value of largest size. A coupling is the size of eQVzz/h, for the isotope's tabulated quadrupole moment Q (Stone, IAEA, INDC(NDS)-0833, 2021). A site's number counts its element's sites in the structure's order.", "Spin–orbit coupling is left out, which can move the gradients at and beside Hf. In our tests it moved some heavy elements' by next to nothing, and Bi's in Bi₂Se₃ by over half.", "The gradient at Ni1, Ni2, Ni3 and Ni4 is less sure than the known error says. In our repeats of gradients over 0.3 × 10²¹ V/m² that passed our other checks, our DFT code's and VASP's sizes differed by over a quarter at 17 of 48 sites of Ni and 12 of 44 of Ir, against 4% of all others."], "caution": "Some of these results are doubtful; see the notes after them.", "values": {"sites": {"Hf": {"Vzz_1e21_V_per_m2": null}, "Ti": {"Vzz_1e21_V_per_m2": -0.04}, "Ni1": {"Vzz_1e21_V_per_m2": -3.0, "asymmetry": 0.0, "isotope": "61Ni", "quadrupole_coupling_size_MHz": 11.8, "highest_NQR_line_MHz": 5.88}, "Ni2": {"Vzz_1e21_V_per_m2": -3.44, "asymmetry": 0.24, "isotope": "61Ni", "quadrupole_coupling_size_MHz": 13.5, "highest_NQR_line_MHz": 6.81}, "Ni3": {"Vzz_1e21_V_per_m2": -3.75, "asymmetry": 0.0, "isotope": "61Ni", "quadrupole_coupling_size_MHz": 14.7, "highest_NQR_line_MHz": 7.35}, "Ni4": {"Vzz_1e21_V_per_m2": -3.43, "asymmetry": 0.17, "isotope": "61Ni", "quadrupole_coupling_size_MHz": 13.4, "highest_NQR_line_MHz": 6.75}}}, "structure": {"cell": {"a": 3.659, "c": 10.938}, "sites": [["Hf", "2g", 0, 0, 0.3294], ["Ti", "1a", 0, 0, 0], ["Ni", "1c", 0.5, 0.5, 0], ["Ni", "2e", 0, 0.5, 0.5], ["Ni", "2h", 0.5, 0.5, 0.3295], ["Ni", "4i", 0, 0.5, 0.1582]], "relaxed_in": "r²SCAN", "starting_structure": "a calculated one from the Alexandria database"}, "ground_state": {"method": "r²SCAN", "program": "our DFT code", "energy_above_hull_meV_per_atom": 33, "magnetic_order": "none"}, "notes_on_the_results": {"notes": ["In 10²¹ V/m², Vzz comes out as −0.45 (asymmetry 0.00) at Hf. That isn't given as a value, since it changes much with the k-points.", "At Ti, a coarser mesh of k-points changes the gradient by 55%.", "At Ni1, Ni2, Ni3 and Ni4, a coarser mesh of k-points may change the gradient by up to a quarter, or by 0.04 × 10²¹ V/m² where it is small.", "At Ti the asymmetry comes out as 0.00, with Vzz along c, and 49Ti's coupling and highest NQR line as 0.214 and 0.046 MHz. Only Vzz is given as a value, and it shows only that the gradient is near zero, since in a metal so small a one may be mostly the k-mesh's noise."]}, "run_times": {"this_property": ["Our DFT code, r²SCAN single point with electric field gradients (12 atoms, 1,296 k-points): 16 s on 16 vCPUs (AMD EPYC).", "Our DFT code, r²SCAN single point with electric field gradients (12 atoms, 588 k-points): 46 s on 4 vCPUs (AMD EPYC).", "Together these used 7.3 vCPU-minutes."]}}